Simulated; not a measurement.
{"formula": "SrZnF4", "space_group": "I4_1/a", "property": "point defect", "of": {"defect": "Li on Sr's site"}, "method": {"name": "DD-RSH-CAM supercell at one k-point, with the atoms held where r²SCAN left them after a search in PBEsol, and corrected for its size", "program": "VASP 6.6.1, with our DFT code for the band gap and the permittivities, and pydefect 0.10.1 for the correction", "known_error": "Four deep acceptors' levels were 0.4 to 1.2 eV deeper than measured."}, "notes": ["Charges from +3 to −1 were calculated, in a supercell of 60 atoms whose images lie 10.4 Å apart. There, at one mean-value k-point, away from Γ, VASP relaxed 22 defect structures with PBEsol, and then, with r²SCAN, the best at each charge that the defect held. A relaxation stops, often at its first step in the second functional, once it is predicted to gain under 4 meV more in the first or 8 meV in the second, and that gain is counted. One that runs out of steps may have up to 50 meV left. The size correction (after Kumagai and Oba) uses a static permittivity of 8.0 to 11.6 by axis.", "This Li has no valence electron left to give once the defect's charge is −1, so at +1 the further holes are on the host's atoms. Only the nearest neighbours are listed, so longer bonds may be left out.", "The remaining notes are on the crystal's structure and ground state.", "The gap of a halide in r²SCAN is typically 25 to 35% too narrow, by our tests."], "caution": "Some of these results are doubtful; see the notes after them.", "values": {"host_band_gap_eV": 11.85, "stable_charges": [1, 0, -1], "transition_levels": [{"charges": "+1/0", "above_valence_band_eV": 2.44, "below_conduction_band_eV": 9.41}, {"charges": "0/-1", "above_valence_band_eV": 3.92, "below_conduction_band_eV": 7.93}]}, "structure": {"origin_choice": 2, "cell": {"a": 5.445, "c": 11.635}, "sites": [["Sr", "4a", 0, 0.25, 0.125], ["Zn", "4b", 0, 0.25, 0.625], ["F", "16f", 0.1638, -0.0036, 0.7103]], "relaxed_in": "r²SCAN", "starting_structure": "a measured one from the Crystallography Open Database"}, "ground_state": {"method": "r²SCAN", "program": "our DFT code", "energy_above_hull_meV_per_atom": 17, "magnetic_order": "none"}, "notes_on_the_results": {"notes": ["VASP then ran DD-RSH-CAM on five of the defect's structures and on the perfect cell, with the atoms held. Those are the states that were stable in r²SCAN or might become so, and the hybrid hasn't tested any other charge. The valence-band top is the perfect cell's highest level, moved by r²SCAN's step from its k-point to the true top, and the gap of 11.9 eV is DD-RSH-CAM's by our DFT code. DD-RSH-CAM's share of exact exchange falls from 100% at short range to 45% at long range, which is the inverse of the crystal's electronic permittivity, and is half way between at 0.3 Å.", "As the Fermi level rises through the gap, the defect's charge goes from +1 to 0, then −1. (+1/0) lies 2.44 eV above the valence-band top and 9.41 eV below the conduction-band bottom. (0/−1) lies 3.92 eV above the valence-band top and 7.93 eV below the conduction-band bottom.", "Counting from the valence-band top, the study from r²SCAN's energies, in HSE06's gap of 7.6 eV, has (+1/0) at 0.89 eV; (0/−1) at 0.97 eV. That puts (+1/0) 6.71 eV and (0/−1) 6.64 eV below HSE06's conduction-band bottom.", "At a charge of −1, it has 4 F at 1.92 to 2.13 Å, where Sr had 8 F at 2.48 to 2.50 Å (of which 4 F are now 3.22 to 3.48 Å away), and lies 0.9 Å off the site. At a charge of 0, with one unpaired electron and 80% of the atoms' spin on one F, it has 5 F at 1.93 to 2.39 Å, where Sr had 8 F at 2.48 to 2.50 Å (of which 3 F are now 2.78 to 3.39 Å away), and lies 0.8 Å off the site, and one F atom has moved 1.0 Å towards the defect's site. At a charge of +1, it has 5 F at 1.90 to 2.20 Å, where Sr had 8 F at 2.48 to 2.50 Å (of which 3 F are now 2.76 to 3.38 Å away), and lies 0.9 Å off the site, and one F atom has moved 1.5 Å towards the defect's site, and two F have formed a bond of 1.67 Å.", "At a charge of +3, DD-RSH-CAM leaves a force of 4.1 eV/Å, net of any in the perfect cell, on an atom of a localised state that misses being stable by 0.25 eV, so that state might gain up to some tenths of an eV by relaxing.", "In the study in r²SCAN, the last hole at a charge of +1 is bound hardly more deeply, if at all, than one that traps itself in the perfect crystal, which gains 1.53 eV with its self-interaction avoided. So it may belong or pass to the host, and that charge may not be stable. In our tests on seven alkali halides, DD-RSH-CAM's gap was within 0.45 eV of the measured one in five, and 0.8 and 1.3 eV too wide in the two fluorides. So this gap may be too wide, and levels may lie nearer one edge or both than is given.", "Another form of this crystal is 2 meV per atom lower, so this one may be unstable to a distortion that this supercell can't hold."]}, "run_times": {"this_property": ["Our DFT code, r²SCAN DFPT permittivity and Born charges with their ground state (12 atoms, 75 k-points, further k-points of its own for the field's response): 8 s on 16 vCPUs (AMD EPYC).", "Our DFT code, RPA@r²SCAN dielectric matrix at one q-point with its ground state (12 atoms, 4 k-points, 720 empty bands, 150 eV screening cutoff): 15 s on 16 vCPUs (AMD EPYC).", "Our DFT code, DD-RSH-CAM single point (12 atoms, 32 k-points): 23 s on 16 vCPUs (AMD EPYC).", "Our DFT code, DD-RSH-CAM's screened stand-in single point with band energies (12 atoms, 32 k-points, bands at 1 k-point): 32 s on 16 vCPUs (AMD EPYC).", "Our DFT code, r²SCAN single point (12 atoms, 75 k-points): 8 s on 4 vCPUs (AMD EPYC).", "Our DFT code, HSE06 single point with band energies (12 atoms, 32 k-points, bands at 1 k-point): 25 s on 16 vCPUs (AMD EPYC).", "Our DFT code, r²SCAN single point with band energies (12 atoms, 128 k-points, bands at 4 k-points): 9 s on 4 vCPUs (AMD EPYC).", "Our DFT code, r²SCAN DFPT Γ-point phonons, permittivity and Born charges with their ground state (12 atoms, 75 k-points, further k-points of its own for the field's response): 16 s on 16 vCPUs (AMD EPYC).", "pydefect, finite-size charge corrections, 26 runs: 1 to 3 s each on 4 vCPUs, summing to 59 s.", "Its runs, timed or not, include those on the perfect crystal, and the semilocal search for the defect's structures."]}}